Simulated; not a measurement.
{"formula": "ZrTi2Ni3PdAs4", "space_group": "Pm", "property": "plasma frequency and Fermi velocity", "method": {"name": "r²SCAN", "program": "The DFT code and BoltzTraP2 26.3.1", "known_error": "In our tests on 28 metals, its plasma frequencies missed the measured ones by 13% in the median and were mostly too high, most of all in the magnets Fe and FeSn, at 1.7 and 2.6 times the measured."}, "notes": ["BoltzTraP2 interpolated the bands from 865 irreducible k-points. The sums over the Fermi surface are at 300 K, without spin–orbit coupling. The plasma frequency is Drude's, unscreened. All electrons are taken to have one mean free path λ, which isn't calculated. Correlations that make electrons heavier are left out."], "caution": "Some of these results are doubtful; see the notes after them.", "structure": {"cell": {"a": 6.363, "b": 3.734, "c": 7.238, "beta": 90.73}, "sites": [["Zr", "1a", 0, 0, 0], ["Ti", "1a", 0.4912, 0, 0.1287], ["Ti", "1b", 0.9324, 0.5, 0.6192], ["Ni", "1a", 0.0906, 0, 0.373], ["Ni", "1b", 0.3081, 0.5, 0.8742], ["Ni", "1b", 0.845, 0.5, 0.257], ["Pd", "1a", 0.6024, 0, 0.7365], ["As", "1a", 0.2143, 0, 0.6773], ["As", "1a", 0.7108, 0, 0.4158], ["As", "1b", 0.2271, 0.5, 0.2113], ["As", "1b", 0.6961, 0.5, 0.9489]], "relaxed_in": "r²SCAN", "starting_structure": "a calculated one from the Open Quantum Materials Database"}, "values": {"plasma_frequency_eV": 0.99, "rms_fermi_velocity_1e5_m_per_s": 2.03, "resistivity_times_mean_free_path_1e-16_ohm_m2": 106, "lowest_plasma_frequency_eV": 0.79, "highest_plasma_frequency_eV": 1.16, "resistivity_times_mean_free_path_along_best_axis_1e-16_ohm_m2": 75.5, "resistivity_times_mean_free_path_along_worst_axis_1e-16_ohm_m2": 157}, "ground_state": {"method": "r²SCAN", "program": "dft", "energy_above_hull_meV_per_atom": 35, "magnetic_order": "none"}, "notes_on_the_results": {"notes": ["The plasma frequency is 1.16 eV along b, 0.98 at 4° from [101] and 0.79 at 3° from [10−1], with a root mean square of 0.99. On their own k-mesh, these sums have 0.14 states per eV and atom at the Fermi level.", "The resistivity times λ is 75.5 × 10⁻¹⁶ Ω m² along b, 116 at 5° from [101] and 157 at 3° from [10−1], with a harmonic mean of 106.", "In this method it has few carriers, whose number rests on a slight overlap of the bands, so these figures are only rough."]}, "run_times": {"this_property": ["r²SCAN single point with band energies, 5 runs (11 atoms, 252 k-points): from 21 s (bands at 124 k-points) to 47 s (bands at 322 k-points) on 16 vCPUs, summing to 2.5 min.", "BoltzTraP2, band interpolation and Boltzmann transport, 3 runs (11 atoms, 4 bands): from 3 s (124 irreducible k-points) to 4 s (865 irreducible k-points) on 4 vCPUs (AMD EPYC), summing to 10 s.", "Together these used 41 vCPU-minutes."]}}